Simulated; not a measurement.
{"material": "amorphous SiO₂/largely crystalline HfO₂ with an oxide layer of Ti, at 10.9×10¹⁴ cations/cm²", "family": "thinner and thicker dipole layers between amorphous silica and largely crystalline hafnia", "design": {"dopant": "Ti", "codopant": null, "share": 50, "cations": 12}, "added_cations_1e14_per_cm2": {"Ti": 10.88}, "method": "Learned potentials made this structure. NEP89 quenched the two films, and PET-MAD relaxed them, and then, with every mass set to 25 u, melted the middle of the stack at 5000 K, held it at 3200 K for 4.5 ps, cooled it to 1400 K in 9 ps and then to 100 K, and relaxed it. r²SCAN at 500 eV (PAW, Γ point, dipole correction) then relaxed it for up to 12 steps, towards 0.12 eV/Å. Atoms tagged 0 stayed where the potentials put them, and those tagged 2 moved as one body. The undoped stacks' and crystalline oxides' values were calculated beforehand in the DFT code, with the same PAW files. A threshold shift is the vacuum step of a blank, which is the same stack with a layer of HfO₂, less this stack's. The blank's layer has as many cations as this one. What HSE06 adds to the blank is taken from a blank with eight. No cell was tested for whether bonds still join the silica to the hafnia.", "check_against_measurements": "At this dose the method failed its check. With La, Al and Y, mean shifts from the blank were 0.37 V off, where predicting no shift gives 0.29, though the three came out in the measured order. From the stack with no layer, which wasn't the check's zero, they were 0.20 V off. The measured values were interpolated or scaled from other doses, and the other elements and quantities are unchecked at this one. Measured with Ti alone, in other stacks: about +0.25 V for 1 nm of its oxide (Maeng et al., Applied Physics Letters 96, 082905, 2010).", "limits": "There is no silicon channel, gate metal or fixed charge, and the layer was put at the interface by hand. The potentials have no explicit long-range electrostatics. PET-MAD's energies favour large dipoles more than r²SCAN's do, so it probably exaggerates differences between layers. The slab's free faces can set its gap. The melt's height is fixed by an assumed volume for each oxide, which the added thickness mostly repeats.", "note": "This is one small glass. Its step scatters from glass to glass by 0.6 to 1.2 V, depending on the layer, so only the mean of many is a prediction. A state's shares are as the DFT code divides it among the atoms, and another division would give other shares.", "zero_of_the_shifts": "The blank only adds HfO₂ to HfO₂, which should shift nothing, yet its vacuum step lies 0.41 ± 0.05 V from that of the stack with no layer, for an unknown cause. So the zero of these shifts is unsure by about that much, and those from the blank were mostly more negative than the measured ones. This layer's mean shift is negative from the blank and positive from the stack with no layer, so the calculation doesn't show which way it moves a threshold.", "threshold_shift_of_all_cells_V": {"mean": -0.198, "standard_error": 0.073, "cells": 126, "mean_from_the_stack_with_no_layer": 0.211}, "r2SCAN": {"vacuum_step_hafnia_less_silica_eV": -1.713, "slab_gap_eV": 3.229, "highest_filled_state_shares": {"O": 0.96, "Si": 0.03, "Hf": 0.0, "Ti": 0.01}, "lowest_empty_state_shares": {"O": 0.22, "Si": 0.0, "Hf": 0.06, "Ti": 0.71}, "threshold_shift_V": 0.461, "largest_force_left_eV_per_angstrom": 0.098, "dopants": {"Ti": {"effective_coordination_number": 4.33, "oxygen_bond_angstrom": 1.86, "share_of_its_oxygens_on_Si": 0.32, "share_of_its_oxygens_on_Hf": 0.49}}, "Si_O_Si_bridges": 41, "oxygens_on_one_Si": 14, "O_O_bonds": 0}, "structure_from_the_learned_potentials": {"cell_angstrom": [10.5, 10.5, 30.0], "elements": "O O O O Si O O Si Si Si O O Si O O O O Si Si O O O O O Si Si O Si O O O O O Si Si Si O Si Si Si Si O O O O O O Si O O O O O O O O O O Si Si Si O O Si O O Si O O O Si O O O Hf O O Hf O O O Hf O O Hf O Hf Hf O O O O Hf Hf Hf O O O Hf Hf O O O O O O O Hf Hf Hf Hf O O Hf Hf O O O O Hf O O Hf Hf O Hf O Hf O O O Hf O O O O O O Hf O O O O O O O O O O Ti O O Ti O Ti Ti Ti Ti O O O O O Ti Ti O Ti Ti O O O O O Ti O O Ti O O O", "tags": "010010111110011101101110100110101000000001110010011010100001000001101110212112121222212221121112211222222211111112221111121121121212121222221211111111111111111111111111111111111111", "positions_angstrom": [[6.782, 2.084, 7.38], [8.625, 8.807, 10.59], [2.41, 1.189, 8.177], [6.141, 0.869, 5.14], [10.444, 5.839, 11.671], [6.708, 7.78, 6.409], [7.336, 6.346, 10.226], [5.853, 2.092, 15.237], [0.133, 4.756, 9.604], [7.2, 9.137, 11.409], [3.288, 4.001, 12.479], [4.824, 8.987, 5.261], [7.979, 6.825, 6.827], [6.353, 10.45, 11.819], [5.788, 4.548, 11.537], [1.051, 5.88, 10.432], [10.348, 5.186, 8.062], [2.625, 0.315, 9.565], [7.789, 7.781, 9.578], [9.706, 1.882, 7.783], [1.679, 0.996, 10.661], [5.301, 5.893, 14.722], [9.422, 4.938, 10.727], [5.014, 4.557, 7.577], [5.339, 0.854, 10.928], [10.426, 5.354, 6.447], [1.465, 5.712, 5.995], [0.33, 1.877, 10.774], [2.171, 9.317, 9.179], [2.702, 5.34, 8.273], [0.604, 3.219, 9.882], [10.083, 3.88, 5.89], [4.621, 4.744, 18.05], [9.359, 0.531, 8.617], [7.016, 2.098, 5.767], [4.957, 0.007, 5.869], [5.346, 5.989, 5.319], [6.513, 0.741, 8.237], [1.21, 9.049, 7.901], [5.143, 7.518, 5.928], [9.977, 2.309, 6.236], [4.783, 6.129, 9.703], [6.378, 3.145, 14.124], [0.55, 5.029, 12.93], [9.336, 6.486, 5.951], [7.905, 10.429, 8.256], [4.053, 0.132, 10.289], [2.366, 6.455, 7.146], [0.948, 1.643, 5.901], [6.389, 8.609, 10.018], [6.197, 1.352, 9.67], [7.331, 5.355, 7.016], [3.6, 9.834, 16.449], [8.602, 1.874, 5.427], [3.96, 3.65, 9.911], [1.222, 7.476, 7.691], [6.362, 3.542, 5.367], [3.753, 7.246, 6.792], [2.174, 0.802, 6.581], [5.881, 6.047, 10.894], [5.979, 4.816, 6.297], [10.334, 9.829, 8.176], [5.356, 10.391, 7.466], [4.13, 4.898, 8.894], [1.809, 9.721, 6.553], [9.857, 7.201, 12.284], [4.466, 3.592, 11.473], [3.577, 0.885, 5.761], [9.576, 1.032, 10.143], [4.885, 2.082, 11.842], [9.713, 0.027, 16.592], [8.545, 7.534, 8.147], [7.603, 5.678, 23.033], [7.035, 1.871, 16.338], [2.351, 6.798, 23.33], [2.319, 7.218, 21.256], [7.208, 4.498, 16.376], [9.353, 1.546, 23.331], [7.772, 10.25, 19.507], [7.601, 8.205, 22.841], [9.962, 0.802, 15.183], [4.101, 4.214, 24.43], [4.093, 2.957, 22.847], [5.852, 8.17, 24.793], [2.351, 1.549, 23.331], [7.428, 8.423, 12.879], [5.853, 6.796, 23.325], [4.1, 9.463, 24.428], [2.354, 5.364, 24.86], [7.424, 7.399, 19.103], [5.747, 4.454, 20.641], [0.598, 8.204, 22.844], [7.605, 8.597, 20.792], [2.269, 0.763, 19.504], [4.106, 3.288, 20.841], [5.854, 5.362, 24.853], [0.599, 2.955, 22.849], [5.784, 9.624, 20.884], [5.904, 0.552, 19.437], [5.852, 1.547, 23.33], [9.352, 2.919, 24.801], [2.349, 8.171, 24.799], [5.851, 0.111, 24.856], [2.352, 0.113, 24.857], [4.101, 0.432, 23.037], [7.601, 2.954, 22.845], [7.67, 4.75, 18.953], [9.296, 6.05, 19.316], [7.566, 3.354, 20.679], [0.672, 3.649, 20.832], [3.958, 8.502, 20.826], [9.059, 6.894, 17.329], [2.681, 5.579, 14.816], [0.601, 9.46, 24.428], [7.602, 9.459, 24.426], [9.352, 0.109, 24.858], [2.333, 4.335, 17.132], [2.353, 9.719, 20.97], [5.882, 7.049, 21.164], [3.812, 5.891, 16.424], [9.294, 7.096, 21.09], [7.602, 0.43, 23.039], [0.553, 7.668, 16.887], [5.808, 6.052, 19.276], [9.351, 8.168, 24.796], [0.687, 8.489, 20.724], [9.304, 4.472, 20.913], [7.603, 4.213, 24.426], [5.88, 1.839, 21.168], [9.351, 5.362, 24.855], [2.46, 1.851, 21.186], [0.602, 4.211, 24.432], [2.507, 4.4, 20.688], [5.851, 2.922, 24.798], [3.965, 10.042, 19.109], [0.602, 0.428, 23.038], [0.604, 5.677, 23.039], [2.35, 2.921, 24.803], [9.354, 6.796, 23.326], [4.093, 8.207, 22.843], [9.155, 1.836, 21.108], [4.101, 5.68, 23.038], [1.421, 2.934, 14.707], [8.118, 5.632, 13.703], [5.256, 0.756, 14.589], [8.47, 9.464, 16.584], [9.677, 3.455, 16.927], [5.481, 7.127, 17.112], [5.442, 7.007, 12.122], [3.783, 10.202, 14.734], [10.23, 7.424, 15.034], [0.533, 9.583, 16.812], [5.833, 7.536, 13.815], [2.605, 7.35, 16.937], [8.904, 7.287, 13.846], [3.664, 3.072, 17.521], [2.015, 4.384, 13.721], [9.448, 0.568, 19.748], [4.261, 2.142, 19.118], [6.059, 9.519, 17.768], [2.204, 0.317, 14.018], [7.25, 2.248, 18.997], [9.43, 1.024, 17.834], [7.525, 8.002, 16.992], [0.751, 1.42, 14.028], [2.192, 1.892, 17.625], [4.457, 8.728, 17.675], [6.821, 4.818, 14.666], [0.378, 7.468, 18.981], [4.476, 8.608, 14.136], [4.241, 7.432, 19.176], [0.584, 10.188, 19.395], [7.283, 7.6, 15.198], [0.771, 3.349, 17.751], [0.366, 4.727, 18.938], [0.603, 2.272, 19.41], [7.914, 3.123, 17.381], [9.432, 9.604, 21.073], [0.12, 1.971, 12.382], [4.569, 2.796, 16.012]]}, "structure_after_r2SCAN": {"cell_angstrom": [10.5, 10.5, 30.0], "elements": "O O O O Si O O Si Si Si O O Si O O O O Si Si O O O O O Si Si O Si O O O O O Si Si Si O Si Si Si Si O O O O O O Si O O O O O O O O O O Si Si Si O O Si O O Si O O O Si O O O Hf O O Hf O O O Hf O O Hf O Hf Hf O O O O Hf Hf Hf O O O Hf Hf O O O O O O O Hf Hf Hf Hf O O Hf Hf O O O O Hf O O Hf Hf O Hf O Hf O O O Hf O O O O O O Hf O O O O O O O O O O Ti O O Ti O Ti Ti Ti Ti O O O O O Ti Ti O Ti Ti O O O O O Ti O O Ti O O O", "tags": "010010111110011101101110100110101000000001110010011010100001000001101110212112121222212221121112211222222211111112221111121121121212121222221211111111111111111111111111111111111111", "positions_angstrom": [[6.782, 2.084, 7.38], [8.638, 8.84, 10.575], [2.41, 1.189, 8.177], [6.141, 0.869, 5.14], [10.448, 5.866, 11.67], [6.708, 7.78, 6.409], [7.348, 6.39, 10.247], [5.614, 2.34, 15.216], [0.136, 4.78, 9.603], [7.206, 9.189, 11.367], [3.362, 4.107, 12.483], [4.824, 8.987, 5.261], [7.979, 6.825, 6.827], [6.358, 10.488, 11.802], [5.836, 4.559, 11.487], [1.052, 5.908, 10.426], [10.348, 5.186, 8.062], [2.614, 0.325, 9.57], [7.799, 7.808, 9.573], [9.706, 1.882, 7.783], [1.67, 1.021, 10.663], [5.26, 6.176, 14.857], [9.428, 4.964, 10.728], [5.014, 4.557, 7.577], [5.332, 0.886, 10.916], [10.426, 5.354, 6.447], [1.465, 5.712, 5.995], [0.325, 1.912, 10.745], [2.166, 9.326, 9.184], [2.702, 5.34, 8.273], [0.611, 3.243, 9.846], [10.083, 3.88, 5.89], [4.402, 5.328, 18.022], [9.359, 0.531, 8.617], [7.016, 2.098, 5.767], [4.957, 0.007, 5.869], [5.346, 5.989, 5.319], [6.513, 0.741, 8.237], [1.21, 9.049, 7.901], [5.143, 7.518, 5.928], [9.977, 2.309, 6.236], [4.793, 6.137, 9.696], [6.136, 3.462, 14.175], [0.574, 5.053, 12.915], [9.336, 6.486, 5.951], [7.905, 10.429, 8.256], [4.045, 0.152, 10.296], [2.366, 6.455, 7.146], [0.948, 1.643, 5.901], [6.398, 8.65, 9.987], [6.192, 1.372, 9.66], [7.331, 5.355, 7.016], [3.335, 10.181, 16.33], [8.602, 1.874, 5.427], [3.952, 3.659, 9.916], [1.222, 7.476, 7.691], [6.362, 3.542, 5.367], [3.753, 7.246, 6.792], [2.174, 0.802, 6.581], [5.889, 6.072, 10.893], [5.979, 4.816, 6.297], [10.334, 9.829, 8.176], [5.356, 10.391, 7.466], [4.13, 4.898, 8.894], [1.809, 9.721, 6.553], [9.85, 7.213, 12.303], [4.502, 3.629, 11.463], [3.577, 0.885, 5.761], [9.576, 1.042, 10.14], [4.89, 2.115, 11.83], [9.476, 0.369, 16.537], [8.545, 7.534, 8.147], [7.288, 6.389, 23.044], [6.88, 1.946, 16.167], [2.037, 7.508, 23.341], [2.016, 7.875, 21.255], [7.16, 4.584, 16.502], [9.038, 2.256, 23.342], [7.45, 10.926, 19.581], [7.286, 8.915, 22.852], [9.748, 1.115, 15.121], [3.786, 4.924, 24.441], [3.778, 3.667, 22.858], [5.537, 8.88, 24.804], [2.036, 2.259, 23.342], [7.412, 8.477, 12.837], [5.539, 7.506, 23.336], [3.786, 10.173, 24.439], [2.039, 6.074, 24.871], [7.17, 8.1, 19.073], [5.363, 5.119, 20.708], [0.284, 8.914, 22.855], [7.288, 9.252, 20.787], [1.922, 1.355, 19.528], [3.758, 3.956, 20.85], [5.54, 6.072, 24.864], [0.285, 3.665, 22.86], [5.445, 10.291, 20.9], [5.563, 1.193, 19.469], [5.538, 2.257, 23.341], [9.038, 3.629, 24.812], [2.034, 8.881, 24.81], [5.537, 0.821, 24.867], [2.038, 0.823, 24.868], [3.786, 1.142, 23.049], [7.286, 3.664, 22.857], [7.279, 5.55, 19.219], [9.01, 6.622, 19.408], [7.235, 4.031, 20.671], [0.344, 4.174, 20.788], [3.634, 9.151, 20.81], [8.813, 7.212, 17.34], [2.689, 5.817, 14.727], [0.287, 10.17, 24.439], [7.288, 10.169, 24.438], [9.038, 0.819, 24.869], [2.152, 4.846, 17.069], [2.026, 10.37, 21.01], [5.598, 7.74, 21.168], [3.614, 6.387, 16.381], [8.985, 7.774, 21.132], [7.288, 1.14, 23.05], [0.313, 8.07, 16.931], [5.535, 6.686, 19.329], [9.036, 8.878, 24.807], [0.369, 9.113, 20.733], [9.039, 5.095, 20.95], [7.289, 4.923, 24.437], [5.626, 2.536, 21.171], [9.036, 6.072, 24.866], [2.083, 2.522, 21.184], [0.288, 4.921, 24.444], [2.143, 5.018, 20.616], [5.536, 3.632, 24.809], [3.61, 10.665, 19.112], [0.288, 1.138, 23.049], [0.289, 6.387, 23.05], [2.036, 3.631, 24.814], [9.039, 7.506, 23.337], [3.778, 8.917, 22.855], [8.888, 2.505, 21.125], [3.786, 6.391, 23.05], [1.532, 3.023, 14.652], [8.102, 5.729, 13.848], [4.916, 1.095, 14.488], [8.247, 9.792, 16.56], [9.637, 3.732, 16.743], [5.312, 7.761, 17.107], [5.442, 7.014, 12.142], [3.572, 10.385, 14.6], [10.091, 7.733, 15.062], [0.311, 9.994, 16.841], [5.763, 7.705, 13.798], [2.284, 7.723, 16.86], [8.854, 7.399, 13.827], [3.48, 3.598, 17.542], [2.082, 4.514, 13.706], [9.142, 1.183, 19.794], [4.014, 2.766, 19.181], [5.72, 10.353, 17.81], [1.952, 0.348, 13.895], [7.104, 2.888, 18.923], [9.073, 1.428, 17.721], [7.359, 8.283, 16.939], [0.644, 1.607, 13.999], [1.984, 2.449, 17.689], [4.285, 9.37, 17.684], [6.744, 5.042, 14.83], [0.066, 8.038, 19.019], [4.408, 8.807, 14.105], [3.969, 8.086, 19.152], [0.261, 10.756, 19.381], [7.206, 7.801, 15.162], [0.573, 3.904, 17.712], [0.014, 5.262, 18.878], [0.225, 2.788, 19.347], [7.892, 3.038, 17.216], [9.133, 10.287, 21.109], [0.071, 2.107, 12.336], [4.47, 3.048, 16.166]]}, "run_times": ["melt and quench of 2 cells with the learned potential PET-MAD, 64 runs (180 atoms): 2,387 to 5,662 s each on 4 vCPUs (AMD EPYC, Intel Xeon).", "r²SCAN relaxation, 128 runs (180 atoms): 97 to 650 s each on 16 vCPUs (AMD EPYC, Intel Xeon).", "HSE06 single point, 4 runs (180 atoms): 464 to 600 s each on 16 vCPUs (AMD EPYC)."]}